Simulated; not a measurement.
{"formula": "Si", "space_group": "P6_3/mmc", "property": "surface energy and band edges", "of": {"face": "(0 0 0 1)", "termination": "Si, with Si at 0.80 Å beneath it as cut"}, "method": {"name": "r²SCAN on a slab, with HSE06 for the band edges that are marked so", "program": "dft", "known_error": "In our tests on ten faces, ionisation energies were on average 0.4 eV off in HSE06 and 0.8 in r²SCAN, and up to 1.1 and 1.7 too low (MgO), and seven faces' affinities 0.3 and 0.4 eV off on average, and up to 0.9 and 1.2; the surface energy is untested."}, "notes": ["The band edges given are the crystal's own.", "Broken Si–Si bonds may be left dangling, and a face that rebonds can have a far lower energy and other band edges.", "The surface stress is rough: in our test on one face of a metal, it went from 0.8 to 1.9 N/m with the mesh and the thickness.", "The cut breaks 7.9 Si–Si (2.37 Å) bonds per nm², for the two new faces together.", "The slab is bare and stoichiometric. A learned potential (PET-OMat) chose its cut and starting positions, from which r²SCAN relaxed it, with its middle held. A reconstruction may have been missed."], "caution": "Some of these results are doubtful; see the notes after them.", "structure": {"cell": {"a": 3.833, "c": 6.341}, "sites": [["Si", "4f", "1/3", "2/3", 0.0631]], "relaxed_in": "r²SCAN", "starting_structure": "a calculated one from the Materials Project", "slab": {"atoms": 12, "thickness_A": 19.0, "surface_cell": {"a": 3.83, "b": 3.83, "gamma": 120.0}}}, "values": {"surface_energy_J_per_m2": 1.85, "ionisation_energy_eV": 4.72, "electron_affinity_eV": 4.12, "ionisation_energy_hse06_eV": 4.86, "electron_affinity_hse06_eV": 3.9, "work_function_eV": 4.77, "gap_at_face_eV": 0.0, "tensile_surface_stress_averaged_over_directions_N_per_m": -0.8, "outer_atoms_move_out_from_slab_middle_A": {"Si": -0.11}}, "measured": ["Measured on Si (diamond, Fd-3m): electron affinity 4.05 eV (300 K).", "Measured on Si (diamond, Fd-3m): electron affinity 4.01 eV (298 K).", "Measured on Si (Fd-3m): ionisation energy 5.17 eV.", "Measured on Si (Fd-3m): ionisation energy 5.33 eV.", "Measured on Si (Fd-3m): ionisation energy 5.2 eV.", "Measured on Si (Fd-3m): surface energy 1.24 J/m² (single crystal, solid-vapour).", "Measured on Si (Fd-3m): surface energy 1.23 J/m² ({111} implied).", "Measured on Si (phase not stated): work function 4.85 eV (clean surface in vacuum).", "Measured on Si (diamond, Fd-3m): work function 4.85 eV (photoelectric effect and contact potential difference).", "Measured on Si (Fd-3m): work function 4.85 eV (polycrystal)."], "ground_state": {"method": "r²SCAN", "program": "dft", "energy_above_hull_meV_per_atom": 13, "magnetic_order": "none"}, "notes_on_the_results": {"notes": ["The face has states of its own at the Fermi level. Moments or a larger reconstruction could open a gap and lower the energy.", "HSE06 was run on a mesh that is coarse for a slab with no gap, so its band edges are less sure.", "The remaining notes are on the crystal's structure and ground state.", "Another structure of this formula, a measured one (COD 4104917) in space group Fd-3m, lies 13 meV per atom below the crystal.", "At its size, the gap in r²SCAN is typically 20 to 40% too narrow, by our tests, and can be under half the real one."]}, "run_times": {"this_property": ["The learned potential PET-OMat, first guess at the structure, which DFT may not use (4 atoms): 10 s on 4 vCPUs (AMD EPYC).", "The learned potential PET-OMat, screening and relaxations of candidate slabs, 3 runs (at most 128 atoms): from 15 s (1 face) to 3.1 min (12 faces) on 16 vCPUs (AMD EPYC), summing to 4.2 min.", "r²SCAN relaxation in a fixed cell, 7 runs (cell with vacuum): from 7 s (12 atoms, 100 k-points, 4 steps) to 88 s (56 atoms, 30 k-points, 6 steps) on 16 vCPUs, summing to 3.6 min.", "r²SCAN relaxation in a fixed cell, 2 runs (8 atoms, cell with vacuum): 7 s (36 k-points, 4 steps) and 10 s (100 k-points, 3 steps) on 4 vCPUs (AMD EPYC).", "r²SCAN single point, 7 runs (cell with vacuum): from 12 s (20 atoms, 135 k-points) to 81 s (56 atoms, 60 k-points) on 16 vCPUs, summing to 5.2 min.", "r²SCAN single point, 8 runs: from 5 s (8 atoms, 36 k-points, cell with vacuum) to 39 s (8 atoms, 1,380 k-points) on 4 vCPUs (AMD EPYC), summing to 1.9 min.", "HSE06 single point with band energies (4 atoms, 245 k-points, bands at 2 k-points): 7 s on 16 vCPUs (AMD EPYC).", "r²SCAN single point with band energies, 2 runs (4 atoms, bands at 1 k-point): 4 s (245 k-points) and 6 s (320 k-points) on 4 vCPUs (AMD EPYC).", "HSE06 single point, 3 runs (cell with vacuum): from 15 s (8 atoms, 36 k-points) to 5.2 min (40 atoms, 12 k-points) on 16 vCPUs (AMD EPYC), summing to 7.7 min.", "Together these used 5.7 vCPU-hours.", "These runs were for 3 cuts of its faces together."]}}